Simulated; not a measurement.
{"formula": "YbAl2S4", "space_group": "Cccm", "property": "refractive index and optical absorption", "method": {"name": "r²SCAN with spin–orbit coupling, by independent particles, with the shift that would give HSE06's gap without the coupling, and without excitons, local fields or phonons", "program": "dft", "known_error": "We have no test on compounds of ytterbium, and in our tests on 54 other crystals with direct gaps over 1.2 eV, it missed the refractive index measured below the gap by 3% on average."}, "notes": ["Each transition is smeared by 0.1 eV, which limits how well an onset is placed.", "HSE06 puts ytterbium's filled 4f levels too high, so a gap that starts from them is too narrow, and far too narrow with the coupling.", "The remaining notes are on the crystal's structure and ground state.", "r²SCAN binds trivalent Yb too weakly, by about 0.6 eV for each Yb atom beyond its usual error, and divalent YbCl₂ by 0.4, in our tests against measurement.", "r²SCAN puts ytterbium's filled 4f states too high, so the real gap may be much wider than r²SCAN's.", "With spin–orbit coupling a gap in r²SCAN is usually too narrow, so it needn't be nearer the real one than the gap without."], "caution": "Some of these results are doubtful; see the notes after them.", "structure": {"cell": {"a": 5.947, "b": 10.077, "c": 10.096}, "sites": [["Yb", "4a", 0, 0, 0.25], ["Al", "8l", 0.0013, 0.2633, 0], ["S", "8k", 0.25, 0.25, 0.1689], ["S", "8l", 0.2298, 0.918, 0]], "relaxed_in": "r²SCAN", "starting_structure": "a guess, made by putting other elements into another crystal's structure, and relaxing or resizing it with learned potentials"}, "values": {"refractive_index_at_long_wavelengths": 2.14, "electronic_permittivity": 4.58, "refractive_index_at_589_nm": 2.22, "refractive_index_at_589_nm_by_polarisation": {"along a": 2.24, "along b": 2.22, "along c": 2.21}, "birefringence_at_long_wavelengths": 0.032, "birefringence_at_589_nm": 0.028, "abbe_number": 14, "onset_of_direct_absorption_at_1_per_μm_eV": 2.81, "onset_above_band_gap_eV": 0.05, "onset_of_direct_absorption_at_10_per_μm_eV": 3.19, "direct_absorption_at_589_nm_per_μm": 0, "efficiency_of_an_ideal_solar_cell_0.5_μm_thick_by_direct_absorption_percent": 6.7}, "ground_state": {"method": "r²SCAN", "program": "dft", "energy_above_hull_meV_per_atom": 1, "magnetic_order": "none"}, "notes_on_the_results": {"notes": ["The shift to HSE06's gap, of 2.20 eV, is probably set by d or f levels. It would then be false for the other transitions, and this spectrum far from the real one.", "Every transition is moved up by 2.20 eV, which without the coupling would make the least direct gap 3.27 eV, as in HSE06. The coupling narrows r²SCAN's least direct gap by 0.49 eV, to 0.58 eV, which the shift makes 2.78 eV. It narrows r²SCAN's band gap by 0.49 eV, and the same change turns the 3.26 eV in HSE06 into 2.76 eV.", "The polarisations' onsets lie close together: their spread, from where one reaches 1 per μm to where all do, is 0.04 eV.", "Up to 10 eV, the mean ε₂, smoothed by 0.1 eV, has peaks of 1.6 at 3.3 eV, 1.0 at 4.6 eV and 13 at 8.5 eV.", "Sunlight (AM1.5G) offers 3.4 mA/cm² above the band gap of 2.76 eV, of which a film 500 nm thick on a mirror, with no reflection at its front, absorbs 3.0. With only the radiative loss of a perfect absorber with that gap, a film's efficiency would be 6.7%. That is as uncertain as the absorption near the edge.", "Without the coupling, by the same functional and shift, absorption would reach 1 per μm at 3.33 eV, which is 0.07 eV above its band gap of 3.26 eV; the index at 589 nm would be 2.18; the Abbe number would be 22.8; a film's efficiency would be 2.1%.", "The shift exceeds the unshifted direct gap with the coupling, so the strength of the absorption near the edge is uncertain. r²SCAN misplaces the f levels of Yb, so the transitions from or to them are unreliable.", "HSE06's own gap with the coupling is 2.65 eV, where this spectrum takes 2.76."]}, "run_times": {"this_property": ["r²SCAN single point (14 atoms, 32 k-points): 14 s on 4 vCPUs (Intel Xeon).", "HSE06 single point with band energies (14 atoms, 75 k-points, bands at 8 k-points): 4.0 min on 16 vCPUs (Intel Xeon).", "r²SCAN+SOC single point with band energies (14 atoms, 32 k-points, with a search for the band edges over many further k-points): 10 s on 16 vCPUs (AMD EPYC).", "r²SCAN+SOC single point with independent-particle optics (14 atoms, 81 k-points, 2,187-point k-mesh for the optics, 136 empty bands): 38 min on 32 vCPUs (Intel Xeon).", "r²SCAN single point with independent-particle optics (14 atoms, 81 k-points, 2,187-point k-mesh for the optics, 122 bands): 45 s on 16 vCPUs (Intel Xeon).", "r²SCAN single point with independent-particle optics (14 atoms, 75 k-points, 122 bands, k·p interpolation between the k-points): 71 s on 4 vCPUs (Intel Xeon).", "Together these used 21 vCPU-hours."]}}